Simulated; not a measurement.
{"formula": "Ba2Ag(PO4)2", "space_group": "C2/m", "property": "surface energy and band edges", "of": {"face": "(1 0 0)", "termination": "half a plane of Ag, with O at 0.58 Å beneath it as cut"}, "method": {"name": "r²SCAN on a slab, with HSE06 for the band edges that are marked so", "program": "dft", "known_error": "Magnets with a gap are untested, and on ten faces of other crystals ionisation energies were on average 0.8 eV too low in r²SCAN and 0.4 eV off in HSE06, and up to 1.7 and 1.1 too low."}, "notes": ["The slab was started in the crystal's magnetic order, and no other was tried at the face.", "The band edges are the crystal's own, and leave out the face's states in the gap.", "The moments are sizes, for each element's outermost atoms, however deep those lie. Each is within a sphere whose radius is about 0.4 of its atom's shortest bond, so a change in that bond at the face changes the value by that alone.", "The cut leaves half of one plane on each side, and a face that ends in a whole plane can have very different values.", "The cut breaks 5.5 Ag–O (2.13 Å) and 5.5 Ba–O (2.67 Å) bonds per nm², for the two new faces together.", "The slab's atoms weren't shaken in DFT, so any distortion that orders the orbitals at the face may have been missed. In our tests with a U on six faces whose ions have a choice of orbitals, shaking lowered two surface energies, by 12 and 23%.", "The slab is bare and stoichiometric. A learned potential (PET-OMat) chose its cut and starting positions, from which r²SCAN relaxed it, with its middle held. A reconstruction may have been missed.", "The remaining notes are on the crystal's structure and ground state.", "r²SCAN can choose the wrong magnetic order, or give one to a crystal that really has none."], "caution": "Some of these results are doubtful; see the notes after them.", "values": {"surface_energy_J_per_m2": 0.6, "ionisation_energy_eV": 5.98, "electron_affinity_eV": 5.16, "ionisation_energy_hse06_eV": 6.93, "electron_affinity_hse06_eV": 4.72, "gap_at_face_eV": 0.59, "empty_surface_states_below_conduction_bottom_eV": 0.24, "tensile_surface_stress_averaged_over_directions_N_per_m": 0.3, "outer_atoms_move_out_from_slab_middle_A": {"Ag": -0.68}, "moment_within_spheres_of_topmost_atoms_μB": {"Ag": 0.33}, "their_moment_within_spheres_in_the_crystal_μB": {"Ag": 0.44}}, "structure": {"cell": {"a": 12.289, "b": 5.302, "c": 6.878, "beta": 104.54}, "sites": [["Ag", "2a", 0, 0, 0], ["Ba", "4i", 0.3281, 0, 0.2878], ["P", "4i", 0.3589, 0, 0.7936], ["O", "4i", 0.242, 0, 0.6457], ["O", "4i", 0.4514, 0, 0.6829], ["O", "8j", 0.1348, 0.2649, 0.067]], "relaxed_in": "r²SCAN", "starting_structure": "a calculated one, made by putting other elements into a structure from the Materials Project or the Crystallography Open Database and relaxing it with the learned potential PET-OMat", "slab": {"atoms": 78, "thickness_A": 17.8, "surface_cell": {"a": 6.88, "b": 10.6, "gamma": 90.0}}}, "ground_state": {"method": "r²SCAN", "program": "dft", "energy_above_hull_meV_per_atom": 0, "magnetic_order": "antiferromagnetic"}, "notes_on_the_results": {"notes": ["Relaxing moves Ag atoms by up to 1.5 Å, so the values are of a face that has rearranged, and may no longer end as it was cut.", "The remaining notes are on the crystal's structure and ground state.", "Without a U, the gap in r²SCAN of a compound with moments on an open d shell can be several times too narrow."]}, "run_times": {"this_property": ["The learned potential PET-OMat, first guess at the structure, which DFT may not use (26 atoms): 9 s on 4 vCPUs (Intel Xeon).", "The learned potential PET-OMat, screening and relaxations of candidate slabs, 4 runs: from 1.8 min (at most 96 atoms, 1 face) to 7.7 min (at most 96 atoms, 10 faces) on 16 vCPUs, summing to 18 min.", "r²SCAN relaxation in a fixed cell (52 atoms, 12 k-points, spin-polarised, cell with vacuum, 5 steps): 44 s on 16 vCPUs (AMD EPYC).", "r²SCAN single point, 2 runs (spin-polarised): 32 s (26 atoms, 90 k-points) and 42 s (52 atoms, 15 k-points, cell with vacuum) on 16 vCPUs.", "r²SCAN relaxation in a fixed cell, 5 runs (spin-polarised, cell with vacuum): from 65 s (78 atoms, 9 k-points, 5 steps) to 4.1 min (78 atoms, 12 k-points, 6 steps) on 16 vCPUs, summing to 11 min.", "r²SCAN single point, 10 runs (spin-polarised): from 22 s (26 atoms, 84 k-points) to 2.6 min (78 atoms, 15 k-points, cell with vacuum) on 16 vCPUs (AMD EPYC), summing to 12 min.", "r²SCAN single point with band energies, 5 runs (spin-polarised): from 14 s (26 atoms, 18 k-points, bands at 1 k-point) to 5.5 min (78 atoms, 15 k-points, bands at 17 k-points, cell with vacuum) on 16 vCPUs, summing to 13 min.", "HSE06 single point with band energies (26 atoms, 18 k-points, bands at 3 k-points, spin-polarised): 41 s on 16 vCPUs (AMD EPYC).", "HSE06 single point, 3 runs (spin-polarised, cell with vacuum): from 3.9 min (52 atoms, 6 k-points) to 4.9 min (78 atoms, 4 k-points) on 16 vCPUs, summing to 13 min.", "Together these used 19 vCPU-hours.", "These runs were for 3 cuts of its faces together."]}}